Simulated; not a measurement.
{"material": "amorphous Ta₆₃La₃₇ oxide", "family": "optical oxide films and glasses", "design": {"base": "Ta", "second": "La", "second_percent": 37, "third": null, "third_percent": 0, "fourth": null, "fourth_percent": 0}, "nominal_atomic_percent": {"La": 11.82, "O": 68.05, "Ta": 20.13}, "method": "One cell of this glass, which learned potentials quenched from the melt and DFT then relaxed. One cell's values scatter about the glass's. Springs kept the hot anions from pairing. So fast a quench leaves more disorder than a real glass has, and the composition may really crystallise or unmix. VASP then calculated the cells in r²SCAN+rVV10 at one k-point, without spin. A cell counts as relaxed if no force is over 0.15 eV/Å. A learned potential proposes how the ions follow a strain or a field, and directions in which it slides are pinned. That can leave one cell's modulus a fifth too high. The moduli are Voigt's averages, an upper bound. Neighbours are counted within 1.32 times the cation's usual distance to its three nearest anions, and their means are over the cations. The mean bond length averages each kind of bond's median. The formation energy is from the elements' crystals and molecules, whose runs had their own cutoff and k-meshes, with no correction. The electrons' responses are plain r²SCAN's. The spectrum is of independent electrons on a finer mesh, with the empty bands raised by HSE06's shift. Tauc's line is fitted where α is 30,000 to 200,000 per cm, and no gap is given where it ends well below the cells' lowest transitions. The index is at 633 nm, from ε∞ in a finite field, with that spectrum's dispersion.", "check_against_measurements": {"summary": "Against measurements on dense films and bulk glasses of oxides and oxynitrides, this method's mean error, and its root-mean-square error in a change, were: density 1% low and 5% (45 cases); Young's modulus 18% low and 21% (29 cases); index 1% high and 3% (34 cases); dielectric constant κ 3% low and 37% (76 cases); Tauc gap 13% low and 23% (31 cases, and 1 with no value). Over amorphous materials of all sorts, they were 1% high and 2% for 50 bond lengths, and 1% high and 13% for 53 coordination numbers. No formation energy or thermal conductivity was compared.", "properties": {"density": {"bar": "met", "least_change_taken_as_resolved": "12%"}, "Young's modulus": {"bar": "missed, with an error in a change of 21% (23% among films), against a bar of 11% and 64% for predicting no change", "least_change_taken_as_resolved": "26%"}, "refractive index": {"bar": "missed, with an error in a change of 4.1% among films, against a bar of 3.5% and 19% for predicting no change", "least_change_taken_as_resolved": "7%"}, "dielectric constant κ": {"bar": "missed, with an error in a change of 37% (45% among films), against a bar of 15% and 90% for predicting no change", "least_change_taken_as_resolved": "57%"}, "Tauc gap": {"bar": "missed, with an error in a change of 23%, against a bar of 9% and 39% for predicting no change", "least_change_taken_as_resolved": "26%"}, "mean bond length": {"bar": "missed, with an error in a change of 2.7% among films, against a bar of 2% and 22% for predicting no change", "least_change_taken_as_resolved": "4%"}, "mean coordination number": {"bar": "missed, with an error in a change of 13% (15% among films), against a bar of 10% and 69% for predicting no change", "least_change_taken_as_resolved": "17%"}}}, "known_limit": "In the comparison with measurements, five of nine films with much La or Zr had a calculated κ of 1.6 to 1.8 times the measured one, though two of LaLuO₃ had a third too little. So a rise in κ that comes from adding either may not be real.", "atoms_in_the_cell": {"La": 12, "O": 68, "Ta": 20}, "density_g_per_cm3": 7.374, "youngs_modulus_gpa": 95.684, "mean_coordination": 6.531, "mean_bond_length_angstrom": 2.203, "formation_energy_ev_per_atom": -3.334, "static_dielectric_constant": 19.054, "refractive_index": 2.077, "tauc_gap_ev": 4.896, "bulk_modulus_gpa": 88.426, "shear_modulus_gpa": 36.253, "electronic_dielectric_constant": 4.162, "hse06_gap_between_levels_at_gamma_ev": 4.736, "failures": [], "structure_from_the_learned_potential": {"cubic_cell_side_angstrom": 11.394, "positions_angstrom": {"La": [[3.473, 2.543, 7.59], [7.989, 4.25, 3.427], [2.728, 11.252, 4.821], [11.202, 5.646, 1.871], [3.153, 6.829, 7.702], [8.814, 3.555, 10.506], [11.021, 1.74, 6.145], [4.719, 6.128, 2.372], [6.812, 0.706, 6.865], [8.462, 8.24, 7.283], [5.13, 1.08, 10.687], [2.501, 7.972, 11.29]], "O": [[7.436, 5.715, 7.439], [9.746, 3.498, 1.469], [0.089, 7.636, 0.284], [7.374, 8.749, 1.294], [1.165, 0.874, 2.958], [9.461, 8.216, 3.071], [9.889, 5.442, 3.901], [9.88, 6.38, 6.567], [6.704, 9.679, 6.654], [7.707, 10.357, 3.448], [3.909, 0.178, 2.756], [0.588, 1.07, 0.484], [4.973, 5.063, 8.025], [10.984, 2.722, 10.04], [5.648, 9.012, 3.513], [10.344, 11.246, 10.309], [10.206, 8.944, 5.892], [8.672, 2.994, 8.118], [4.596, 10.062, 10.301], [2.725, 11.387, 7.086], [5.22, 6.902, 6.171], [10.227, 2.145, 3.738], [9.698, 5.7, 11.368], [3.505, 3.691, 2.812], [4.934, 7.803, 0.596], [3.531, 8.788, 5.086], [10.308, 10.824, 3.842], [2.29, 10.165, 0.861], [7.308, 7.876, 5.009], [2.891, 7.922, 2.457], [2.278, 2.286, 5.309], [3.911, 4.323, 5.915], [2.387, 8.898, 9.049], [4.92, 0.519, 8.448], [1.235, 9.497, 4.251], [0.957, 4.517, 4.327], [6.848, 4.891, 10.338], [1.947, 3.87, 10.51], [0.318, 7.214, 3.738], [6.891, 1.317, 3.201], [7.342, 9.518, 10.18], [1.307, 6.81, 5.947], [5.839, 2.898, 6.691], [4.519, 4.529, 0.518], [9.662, 8.126, 9.289], [4.554, 3.058, 9.676], [3.897, 6.414, 9.923], [2.23, 0.374, 9.672], [5.235, 11.168, 5.024], [10.731, 4.066, 6.331], [8.559, 10.899, 8.053], [5.917, 4.865, 4.352], [3.142, 5.999, 4.157], [0.929, 6.224, 9.58], [5.83, 10.868, 1.164], [0.96, 3.42, 1.735], [3.276, 1.884, 0.671], [8.691, 1.023, 5.413], [2.204, 5.677, 1.196], [7.964, 4.064, 5.671], [7.172, 6.392, 2.587], [2.009, 4.663, 7.81], [11.23, 0.309, 7.908], [7.617, 1.105, 10.275], [10.22, 5.025, 8.91], [4.393, 9.139, 7.386], [1.068, 2.446, 8.168], [9.395, 0.854, 1.705]], "Ta": [[11.184, 5.768, 5.32], [10.907, 2.045, 1.927], [8.571, 10.962, 9.847], [8.772, 0.581, 3.567], [5.756, 11.114, 3.19], [8.981, 4.599, 7.233], [5.489, 8.674, 5.622], [5.967, 4.739, 6.254], [2.186, 0.474, 1.415], [10.62, 6.864, 10.221], [7.578, 8.155, 3.105], [2.687, 3.882, 0.877], [2.272, 7.702, 4.15], [10.769, 9.06, 4.207], [5.959, 9.266, 0.125], [0.439, 0.973, 9.515], [0.733, 4.228, 9.08], [3.486, 10.354, 8.506], [2.75, 3.968, 4.491], [5.054, 4.88, 9.946]]}}, "structure_relaxed_by_dft": {"cubic_cell_side_angstrom": 11.28, "positions_angstrom": {"La": [[3.449, 2.546, 7.538], [7.97, 4.23, 3.42], [2.744, 11.189, 4.775], [11.089, 5.591, 1.938], [3.172, 6.813, 7.536], [8.701, 3.54, 10.505], [11.014, 1.756, 6.065], [4.742, 6.059, 2.362], [6.971, 0.805, 7.254], [8.314, 8.087, 7.144], [5.086, 1.004, 10.609], [2.471, 7.862, 11.149]], "O": [[7.353, 5.702, 7.348], [9.568, 3.392, 1.507], [0.067, 7.569, 0.36], [7.433, 8.765, 1.102], [1.079, 0.876, 2.953], [9.473, 8.34, 2.739], [9.705, 5.641, 4.002], [9.864, 6.287, 6.929], [6.712, 9.689, 6.548], [7.637, 10.275, 3.408], [3.842, 0.235, 2.662], [0.566, 1.094, 0.486], [4.934, 5.051, 7.931], [10.841, 2.681, 9.974], [5.634, 8.879, 3.33], [10.325, 10.975, 10.241], [10.24, 8.17, 5.545], [8.477, 2.919, 8.156], [4.456, 9.931, 10.195], [2.622, 0.042, 7.01], [5.259, 6.92, 6.033], [10.053, 2.186, 3.78], [9.529, 5.69, 0.114], [3.411, 3.648, 2.813], [4.998, 7.562, 0.46], [3.512, 8.779, 5.011], [10.137, 10.767, 4.364], [2.175, 10.035, 0.849], [7.356, 7.904, 4.86], [3.048, 7.89, 2.35], [2.158, 2.31, 5.266], [3.872, 4.303, 5.845], [2.314, 8.783, 8.879], [4.823, 0.543, 8.371], [1.265, 9.498, 4.012], [0.863, 4.67, 4.377], [6.82, 4.94, 10.243], [1.946, 3.861, 10.382], [0.416, 7.195, 3.579], [6.827, 1.337, 3.111], [7.068, 8.989, 9.724], [1.368, 6.92, 5.87], [5.784, 2.849, 6.659], [4.494, 4.473, 0.534], [9.515, 8.293, 9.426], [4.617, 3.032, 9.594], [3.774, 6.328, 9.795], [2.195, 0.351, 9.603], [5.155, 10.914, 4.877], [10.574, 4.093, 6.302], [8.725, 10.444, 7.929], [5.884, 4.814, 4.257], [3.143, 5.984, 4.112], [0.829, 6.201, 9.533], [5.755, 10.676, 1.09], [0.925, 3.414, 1.76], [3.212, 1.879, 0.626], [8.46, 1.159, 5.489], [2.165, 5.653, 1.185], [7.864, 4.017, 5.665], [7.18, 6.365, 2.463], [1.914, 4.689, 7.68], [11.052, 0.339, 7.82], [7.486, 0.502, 9.976], [10.016, 4.934, 9.005], [4.395, 9.114, 7.278], [1.068, 2.431, 8.121], [9.415, 0.652, 1.851]], "Ta": [[11.011, 6.012, 5.387], [10.805, 1.966, 1.962], [8.657, 10.286, 9.713], [8.646, 0.624, 3.692], [5.717, 11.0, 3.047], [8.887, 4.52, 7.238], [5.495, 8.724, 5.486], [5.918, 4.686, 6.18], [2.165, 0.45, 1.418], [10.43, 6.837, 10.211], [7.568, 8.143, 2.932], [2.655, 3.847, 0.887], [2.313, 7.705, 4.01], [10.697, 9.013, 4.007], [5.923, 9.055, 11.228], [0.396, 0.939, 9.457], [0.693, 4.208, 9.0], [3.411, 10.261, 8.406], [2.631, 4.017, 4.469], [5.022, 4.873, 9.856]]}}, "run_times": ["melt and quench on the learned potential PET-MAD-S 1.6 (with VASP's single points, to correct its pressure), 6 runs (100 to 101 atoms): 6,439 to 9,355 s each on 4 vCPUs (AMD EPYC).", "r²SCAN+rVV10 relaxation in VASP, 6 runs (100 to 101 atoms): 760 to 5,413 s each on 16 vCPUs (AMD EPYC, Intel Xeon).", "r²SCAN response to a field in VASP, 4 runs (100 atoms): 2,301 to 4,001 s each on 16 vCPUs (AMD EPYC).", "r²SCAN+rVV10 force constants in VASP, 4 runs (100 atoms): 1,024 to 2,137 s each on 16 vCPUs (AMD EPYC).", "r²SCAN+rVV10 elastic constants in VASP, 6 runs (100 to 101 atoms): 1,182 to 2,863 s each on 16 vCPUs (AMD EPYC, Intel Xeon).", "HSE06 levels in VASP, 4 runs (100 atoms): 343 to 599 s each on 16 vCPUs (AMD EPYC, Intel Xeon).", "r²SCAN optical spectrum in VASP, 4 runs (100 atoms): 836 to 1,903 s each on 16 vCPUs (AMD EPYC, Intel Xeon)."]}